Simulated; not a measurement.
{"formula": "Tm2ZnS4", "space_group": "Pnma", "property": "relaxed structure and ground state", "method": {"name": "r²SCAN0", "program": "our DFT code", "in_general": "The crystal is relaxed with density functional theory in our DFT code, a plane-wave PAW code, using r²SCAN0, a hybrid of r²SCAN with a quarter of exact exchange, with spin. DFT starts from a learned potential's guess (PET-MAD or PET-OMat) where that lies near the starting structure, and from the starting structure too where the guess goes far. A few collinear magnetic orders are tried wherever a moment survives, and the relaxation keeps the starting symmetry unless such an order lowers it. All this is at 0 K, for perfectly ordered crystals, without zero-point energy, spin–orbit coupling, a Hubbard U or long-range dispersion forces. Here r²SCAN relaxes each crystal first and searches its magnetic orders. r²SCAN0 then relaxes it again on a coarser k-mesh, and its energy is corrected to the usual mesh by the change that r²SCAN shows between the two. In HSE06, where we tested it, that leaves an error of about 2 meV per atom in an insulator, and up to 20 in a metal. Where both functionals give a crystal no moments and a gap of over 0.15 eV, and r²SCAN shows that the coarser mesh displaces its structure, that is corrected in the same way.", "caveats": ["Tm's empty 4f level may really lie below the conduction band, and narrow the gap.", "r²SCAN0 is meant for wide gaps. In our tests, those that it put under 5 eV were 0.8 eV too wide on average.", "Holding 4f in the core can leave false steps in formation energy against La and Lu, which keep it in the valence. We haven't measured them in r²SCAN0. A frozen 4f shell overstates the lanthanides' contraction. In our r²SCAN tests against measured cells, insulators' volumes were typically 2% too large with Pr or Nd and 1 to 2% too small with Dy to Tm, against 0.5% too large with Y, La or Lu.", "Our PAW files hold the 4f electrons of Tm in the core, as those of a trivalent ion, so its 4f moments and levels are left out unless a method treats that shell by name."]}, "notes": ["Tm is calculated as trivalent, with its 4f electrons held in the core, so their moment and levels are left out. Its PAW file is pslibrary's, regenerated by Quantum ESPRESSO 7.5's atomic code with an added f projector that was set by agreement with VASP."], "structure": {"cell": {"a": 13.285, "b": 7.733, "c": 6.256}, "sites": [["Tm", "4a", 0, 0, 0], ["Tm", "4c", 0.2341, 0.25, 0.4964], ["Zn", "4c", 0.4081, 0.25, 0.9137], ["S", "4c", 0.0703, 0.25, 0.7443], ["S", "4c", 0.4096, 0.25, 0.2778], ["S", "8d", 0.1681, 0.5122, 0.2433]], "relaxed_in": "r²SCAN0", "starting_structure": "a measured one from the Crystallography Open Database", "before_relaxation": {"space_group": "Pnma", "cell": {"a": 13.308, "b": 7.769, "c": 6.285}, "sites": [["Tm", "4a", 0, 0, 0], ["Tm", "4c", 0.2335, 0.25, 0.4944], ["Zn", "4c", 0.4074, 0.25, 0.9141], ["S", "4c", 0.0703, 0.25, 0.745], ["S", "4c", 0.41, 0.25, 0.279], ["S", "8d", 0.1682, 0.5129, 0.2421]]}}, "values": {"volume_Å3_per_atom": 22.96, "density_g_per_cm3": 5.49, "formation_energy_eV_per_atom": -2.088, "band_gap_eV": 4.31, "least_direct_gap_eV": 4.31, "magnetic_order_without_4f_moments": "none"}, "measured": ["Measured at an unlisted temperature: a = 13.308 Å, b = 7.769 Å and c = 6.285 Å (Lemoine et al., Acta Crystallographica C, 1990; COD 9007748). The relaxed volume is 1.1% smaller. In the measured cell, the relaxed fractional coordinates put every atom within 0.02 Å of its measured place."], "notes_on_the_results": {"notes": ["Relaxed Tm₂ZnS₄: space group Pnma, 28 atoms in the primitive cell, 22.96 Å³ per atom, 5.49 g/cm³", "Neighbours: Tm1 has 6 S (2 at 2.67, 2 at 2.68 and 2 at 2.70 Å) [TmS₆ octahedron, angles 84 to 96°]. Tm2 has 6 S at 2.67 to 2.73 Å [TmS₆ octahedron, angles 83 to 96°]. Zn has 4 S (1 at 2.28, 2 at 2.35 and 1 at 2.37 Å) [ZnS₄ tetrahedron, angles 102 to 117°]. S1 has 1 Zn at 2.37 Å and 3 Tm (1 at 2.67 and 2 at 2.68 Å). S2 has 1 Zn at 2.28 Å and 3 Tm (2 at 2.67 and 1 at 2.70 Å). S3 has 1 Zn at 2.35 Å and 3 Tm (1 at 2.70, 1 at 2.72 and 1 at 2.73 Å). The shortest Tm–Zn distance is 3.45 Å and Tm–Tm 3.87 Å.", "Formation energy: −2.088 eV per atom, from hcp Tm (space group P6_3/mmc, with weak ferromagnetic 5d moments in r²SCAN0), hcp Zn (space group P6_3/mmc) and orthorhombic S₈ (space group Fddd).", "Holding 4f in the core can leave false steps in formation energy against La and Lu, which keep it in the valence. We haven't measured them in r²SCAN0. A frozen 4f shell overstates the lanthanides' contraction. In our r²SCAN tests against measured cells, insulators' volumes were typically 2% too large with Pr or Nd and 1 to 2% too small with Dy to Tm, against 0.5% too large with Y, La or Lu. Tm's empty 4f level may really lie below the conduction band, and narrow the gap.", "Magnetism: no moments. Tm's 4f moment is left out, since its 4f electrons are held in the core.", "r²SCAN had relaxed the crystal to 23.03 Å³ per atom.", "Band gap (r²SCAN0): 4.31 eV, direct, at Γ. On this structure r²SCAN's gap is 2.78 eV, and direct. r²SCAN0 is meant for wide gaps. In our tests, those that it put under 5 eV were 0.8 eV too wide on average."]}, "run_times": {"this_calculation": ["The learned potential PET-OMat, first guess at the structure, which DFT may not use (28 atoms): 7 s on 4 vCPUs (Intel Xeon).", "Our DFT code, r²SCAN single point, 2 runs (28 atoms): 15 s (8 k-points) and 29 s (18 k-points, spin-polarised) on 4 vCPUs.", "Our DFT code, r²SCAN single point, 2 runs (28 atoms, 72 k-points): 10 to 15 s each on 16 vCPUs (AMD EPYC).", "Our DFT code, r²SCAN relaxation (28 atoms, 18 k-points, 5 steps): 12 s on 16 vCPUs (AMD EPYC).", "Our DFT code, r²SCAN0 relaxation (28 atoms, 8 k-points, 4 steps): 7.0 min on 16 vCPUs (Intel Xeon).", "Our DFT code, r²SCAN single point with band energies (28 atoms, 18 k-points, bands at 36 k-points): 11 s on 16 vCPUs (AMD EPYC).", "Our DFT code, r²SCAN single point with band energies (28 atoms, 18 k-points, bands at 4 k-points): 28 s on 4 vCPUs (Intel Xeon).", "Our DFT code, r²SCAN0 single point (28 atoms, 18 k-points): 95 s on 32 vCPUs (Intel Xeon).", "Together these used 3.0 vCPU-hours."]}}